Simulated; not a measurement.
{"formula": "LiRa4Sb3O12", "space_group": "Im-3m", "property": "Mössbauer parameters", "of": {"nucleus": "121Sb"}, "method": {"name": "r²SCAN", "program": "dft", "known_error": "In our tests its isomer shifts missed 16 measured ones by 0.5 mm/s on average, and its quadrupole couplings missed 83 measured ones of various elements, three of them Sb's, by 10% in the median."}, "notes": ["The parameters are for atoms at rest. Velocities are for the γ ray of 37.13 keV. The coupling is eQVzz, for the ground level's tabulated quadrupole moment Q of −543 mb (Stone, IAEA, INDC(NDS)-0833, 2021).", "The isomer shift is against InSb, from the density at the nucleus by a straight line that is fitted to the measured shifts of 16 sites. In our tests that line put InSb itself at +0.47 mm/s, and not at zero. How well it ranks similar crystals hasn't been tested.", "Spin–orbit coupling is left out, which can move the gradients at and beside Sb. In our tests it moved some heavy elements' by next to nothing, and Bi's in Bi₂Se₃ by over half.", "The remaining notes are on the crystal's structure and ground state.", "Nearly all the compounds of Ra from which the hull is built are copies of like elements' compounds, so a missing competing phase is likelier than usual.", "The gap in r²SCAN is typically 20 to 30% too narrow, by our tests."], "values": {"sites": {"Sb": {"isomer_shift_mm_per_s": 6.68, "quadrupole_coupling_mm_per_s": 13.63, "Vzz_1e21_V_per_m2": -31.1, "asymmetry": 0, "Vzz_axis": "along ⟨100⟩ (towards a neighbouring O)"}}}, "structure": {"cell": {"a": 8.372}, "sites": [["Li", "2a", 0, 0, 0], ["Ra", "8c", 0.25, 0.25, 0.25], ["Sb", "6b", 0, 0.5, 0.5], ["O", "12d", 0.25, 0, 0.5], ["O", "12e", 0.2724, 0, 0]], "relaxed_in": "r²SCAN", "starting_structure": "a guess, made by putting other elements into another crystal's structure, with its cell estimated from like compounds, by learned potentials and a fit to DFT's volumes"}, "ground_state": {"method": "r²SCAN", "program": "dft", "energy_above_hull_meV_per_atom": 0, "magnetic_order": "none"}, "notes_on_the_results": {"notes": ["By Löwdin's projections, Sb's valence shell holds 0.97 s and 1.77 p electrons, of which the p orbital along the axis of Vzz holds 0.60 electrons, and the two across it 0.58 each on average. These counts move charge from anions to cations, so they compare only between sites with like neighbours, and to about 0.03 electron. In our tests an imbalance of under 0.2 electron followed the gradient poorly. In a few test crystals an s electron was worth about −19 mm/s of shift, and a p electron +1."]}, "run_times": {"this_property": ["r²SCAN single point with electric field gradients (20 atoms, 5×5×5 k-mesh): 18 s on 4 vCPUs (Intel Xeon).", "r²SCAN single point (20 atoms, 5×5×5 k-mesh): 25 s on 4 vCPUs (Intel Xeon).", "Together these used 2.9 vCPU-minutes."]}}